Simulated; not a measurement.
{"formula": "TiTa6Ru2", "space_group": "C2/m", "property": "Mössbauer parameters", "of": {"nucleus": "99Ru"}, "method": {"name": "r²SCAN", "program": "dft", "known_error": "In our tests its isomer shifts missed 11 measured ones by 0.06 mm/s on average, of a range of 1.9."}, "notes": ["The parameters are for atoms at rest. Velocities are for the γ ray of 89.4 keV. The coupling is eQVzz, for the excited level's tabulated quadrupole moment Q of +231 mb (Stone, IAEA, INDC(NDS)-0833, 2021).", "The isomer shift is against Ru metal, from the density at the nucleus by a straight line that is fitted to the measured shifts of 11 sites. Four of those are complex ions, which we calculated in salts of our own choice. We haven't compared this nucleus's calculated couplings with measured ones.", "Spin–orbit coupling is left out, which can move the gradients at and beside Ta. In our tests it moved some heavy elements' by next to nothing, and Bi's in Bi₂Se₃ by over half."], "structure": {"cell": {"a": 10.32, "b": 3.181, "c": 9.733, "beta": 109.72}, "sites": [["Ti", "2a", 0, 0, 0], ["Ta", "4i", 0.0034, 0, 0.3286], ["Ta", "4i", 0.3266, 0, 0.1116], ["Ta", "4i", 0.3297, 0, 0.4372], ["Ru", "4i", 0.3376, 0, 0.7824]], "relaxed_in": "r²SCAN", "starting_structure": "a calculated one from the Alexandria database"}, "values": {"sites": {"Ru": {"isomer_shift_mm_per_s": 0.01, "quadrupole_coupling_mm_per_s": 0.46, "Vzz_1e21_V_per_m2": 6.0, "asymmetry": 0.17, "Vzz_axis": "along b"}}}, "ground_state": {"method": "r²SCAN", "program": "dft", "energy_above_hull_meV_per_atom": 41, "magnetic_order": "none"}, "notes_on_the_results": {"notes": ["By Löwdin's projections, Ru's d orbitals hold 7.31 electrons, and dxy + dx²−y² − (dxz + dyz)/2 − dz² is +0.01, with z along the axis of Vzz. These counts move charge from anions to cations, so they compare only between sites with like neighbours, and to about 0.03 electron. A positive imbalance makes Vzz more positive, but uneven p orbitals, which aren't counted, often outweigh it."]}, "run_times": {"this_property": ["r²SCAN single point with electric field gradients, 2 runs (9 atoms): 23 s (1,458 k-points) and 34 s (3,024 k-points) on 16 vCPUs (AMD EPYC).", "r²SCAN single point (9 atoms, 576 k-points): 12 s on 16 vCPUs (AMD EPYC).", "Together these used 18 vCPU-minutes."]}}